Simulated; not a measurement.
{"formula": "FeRhAu2", "space_group": "P4mm", "property": "plasma frequency and Fermi velocity", "method": {"name": "r²SCAN", "program": "The DFT code and BoltzTraP2 26.3.1", "known_error": "In our tests on 28 metals, its plasma frequencies missed the measured ones by 13% in the median and were mostly too high, most of all in the magnets Fe and FeSn, at 1.7 and 2.6 times the measured."}, "notes": ["BoltzTraP2 interpolated the bands from 288 irreducible k-points. The sums over the Fermi surface are at 300 K, without spin–orbit coupling. The plasma frequency is Drude's, unscreened. All electrons are taken to have one mean free path λ, which isn't calculated. Correlations that make electrons heavier are left out.", "These are the figures of the magnetic order that is given, and can change much with that order.", "The remaining notes are on the crystal's structure and ground state.", "r²SCAN puts the magnetic metals Cr, Fe and Co too low in energy beside many of their compounds, so one that has been made can seem unstable, most of all where that element is among its competing phases.", "The magnetic orders were compared without spin–orbit coupling, which is strong on Rh, and can change which is lowest.", "r²SCAN can give a metal moments that are too large, or that the real one lacks, and can choose the wrong order."], "values": {"plasma_frequency_eV": 5.74, "rms_fermi_velocity_1e5_m_per_s": 6.69, "resistivity_times_mean_free_path_1e-16_ohm_m2": 11.7, "lowest_plasma_frequency_eV": 5.7, "highest_plasma_frequency_eV": 5.76, "resistivity_times_mean_free_path_along_best_axis_1e-16_ohm_m2": 10.7, "resistivity_times_mean_free_path_along_worst_axis_1e-16_ohm_m2": 14.2, "spin_polarisation_of_current_percent": 50}, "structure": {"cell": {"a": 2.903, "c": 7.363}, "sites": [["Fe", "1a", 0, 0, 0], ["Rh", "1b", 0.5, 0.5, 0.1981], ["Au", "1a", 0, 0, 0.4679], ["Au", "1b", 0.5, 0.5, 0.7528]], "relaxed_in": "r²SCAN", "starting_structure": "a calculated one from the Alexandria database"}, "ground_state": {"method": "r²SCAN", "program": "dft", "energy_above_hull_meV_per_atom": 99, "magnetic_order": "ferromagnetic"}, "notes_on_the_results": {"notes": ["The plasma frequency is 5.76 eV in the ab plane and 5.70 along c, with a root mean square of 5.74.", "The resistivity times λ is 10.7 × 10⁻¹⁶ Ω m² in the ab plane and 14.2 along c, with a harmonic mean of 11.7.", "The mean plasma frequency is 4.97 eV for the majority spin and 2.87 eV for the minority spin, which add in squares. In these sums the two spins have 0.14 and 0.29 states per eV and atom, with root-mean-square velocities of 10.1 and 4.08 × 10⁵ m/s. With one relaxation time, the current's spin polarisation is 50%, in favour of the majority spin."]}, "run_times": {"this_property": ["r²SCAN single point with band energies, 3 runs (4 atoms, 4,096 k-points, spin-polarised): from 17 s (bands at 126 k-points) to 26 s (bands at 320 k-points) on 16 vCPUs (AMD EPYC), summing to 66 s.", "BoltzTraP2, band interpolation and Boltzmann transport, 2 runs (4 atoms, 9 bands): 21 s (288 irreducible k-points) and 23 s (126 irreducible k-points) on 4 vCPUs (AMD EPYC).", "Together these used 21 vCPU-minutes."]}}